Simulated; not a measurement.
{"formula": "KPdNp2S4", "space_group": "Cmcm", "property": "band gap", "method": {"name": "HSE06, without phonons or spin–orbit coupling", "program": "dft", "known_error": "In our tests HSE06 left no gap in two magnets that are measured to have one of about 1 eV or more."}, "notes": ["The calculation keeps the crystal's symmetry, so it could miss a gap that needs orbitals or charges to order, or atoms to pair.", "Spin–orbit coupling, which is left out, can open a gap in a partly filled 4d or 5d shell.", "The remaining notes are on the crystal's structure and ground state.", "A partly filled 5f shell has several states in r²SCAN, and a calculation can end in one that is up to 0.1 eV per atom above the lowest, with another gap and another ranking of the magnetic orders. In our tests, r²SCAN's volumes for metals with moments on uranium, plutonium or americium ran from 6% too small to 15% too large.", "The ground state's moments on neptunium are the spins alone, without the orbital moments that spin–orbit coupling brings. The real moments on neptunium, and their order, may be quite different, and in many such metals they vanish.", "DFT can miss strong correlation in the 5f bands of neptunium, so the real states at the Fermi level may be quite different.", "r²SCAN can give a metal moments that are too large, or that the real one lacks, and can choose the wrong order."], "values": {"band_gap_eV": 0.0}, "structure": {"cell": {"a": 4.08, "b": 13.62, "c": 13.847}, "sites": [["K", "4c", 0, 0.1105, 0.25], ["Pd", "4c", 0, 0.8386, 0.25], ["Np", "8f", 0, 0.366, 0.0664], ["S", "4a", 0, 0, 0], ["S", "4c", 0, 0.4357, 0.25], ["S", "8f", 0, 0.2652, 0.6059]], "relaxed_in": "r²SCAN", "starting_structure": "a calculated one from the Alexandria database"}, "ground_state": {"method": "r²SCAN", "program": "dft", "energy_above_hull_meV_per_atom": 15, "band_gap_eV": 0.0, "band_gap_with_spin_orbit_eV": 0.0, "magnetic_order": "ferromagnetic"}, "notes_on_the_results": {"notes": ["The valence and conduction bands overlap, by at least 0.03 eV.", "It isn't counted as a half-metal in HSE06: the minority spin has a gap of 1.46 eV, but the Fermi level lies at or beyond its lower edge."]}, "run_times": {"this_property": ["HSE06 single point with band energies, 2 runs (16 atoms, 40 k-points, bands at 13 k-points, spin-polarised): 13 to 24 min each on 32 vCPUs (AMD EPYC).", "PBEsol+U single point, 3 runs (16 atoms, 12 k-points, spin-polarised): 49 s to 5.1 min each on 4 vCPUs (Intel Xeon), summing to 6.9 min.", "PBEsol+U search for the lowest filling of the orbitals (16 atoms, 12 k-points, spin-polarised, light settings): 5.7 min on 4 vCPUs (Intel Xeon).", "Together these used 21 vCPU-hours."]}}